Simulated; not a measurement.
{"formula": "C13H14BrNO2S2", "space_group": "P-1", "property": "spin–orbit splittings at the band edges", "method": {"name": "r²SCAN with spin–orbit coupling", "program": "dft", "known_error": "In our tests on 11 semiconductors with no atom heavier than tellurium, r²SCAN's split-off energies were typically 5% under the measured ones (in Carrier and Wei, arXiv:cond-mat/0403409), while its gaps are usually too narrow, and its spin splittings have had only one test against measurement (Sakano et al., arXiv:1205.3005)."}, "notes": ["The bands, and so the gap, were made self-consistent with spin–orbit coupling, with no atom moved.", "The crystal has an inversion, which with time reversal keeps every level twofold, so no band's spins are split.", "Coordinates of k are in the reciprocal axes of the conventional cell.", "The remaining notes are on the crystal's structure and ground state.", "In a crystal of molecules, the gap in r²SCAN+rVV10 was typically 35 to 45% narrower than by G₀W₀ in our tests."], "structure": {"cell": {"a": 8.547, "b": 9.042, "c": 10.802, "alpha": 72.55, "beta": 79.94, "gamma": 61.67}, "sites": [["C", "2i", 0.0138, 0.2255, 0.2546], ["C", "2i", 0.0391, 0.7734, 0.5143], ["C", "2i", 0.067, 0.0878, 0.197], ["C", "2i", 0.0806, 0.345, 0.1992], ["C", "2i", 0.1067, 0.7656, 0.6281], ["C", "2i", 0.1784, 0.0725, 0.0874], ["C", "2i", 0.1757, 0.8123, 0.0898], ["C", "2i", 0.1905, 0.3342, 0.0872], ["C", "2i", 0.2402, 0.1988, 0.0301], ["C", "2i", 0.2685, 0.7664, 0.6207], ["C", "2i", 0.4033, 0.3069, 0.8621], ["C", "2i", 0.395, 0.3348, 0.5032], ["C", "2i", 0.4272, 0.9084, 0.7239], ["H", "2i", 0.0189, 0.9921, 0.2421], ["H", "2i", 0.0309, 0.8678, 0.098], ["H", "2i", 0.2267, 0.7225, 0.0279], ["H", "2i", 0.2346, 0.4332, 0.0451], ["H", "2i", 0.229, 0.7451, 0.1867], ["H", "2i", 0.2901, 0.4308, 0.824], ["H", "2i", 0.318, 0.0259, 0.6736], ["H", "2i", 0.3294, 0.3334, 0.5994], ["H", "2i", 0.3388, 0.2884, 0.4493], ["H", "2i", 0.3738, 0.4667, 0.4536], ["H", "2i", 0.496, 0.2621, 0.7832], ["H", "2i", 0.4722, 0.322, 0.93], ["H", "2i", 0.4393, 0.9231, 0.8178], ["H", "2i", 0.4479, 0.1186, 0.3325], ["O", "2i", 0.2324, 0.9431, 0.0275], ["O", "2i", 0.3464, 0.1766, 0.9224], ["N", "2i", 0.025, 0.2143, 0.5769], ["S", "2i", 0.3691, 0.7307, 0.7616], ["S", "2i", 0.3715, 0.8065, 0.4684], ["Br", "2i", 0.0243, 0.5302, 0.2742]], "relaxed_in": "r²SCAN+rVV10", "starting_structure": "a measured one from the Crystallography Open Database"}, "values": {"r²SCAN_gap_without_the_coupling_eV": 2.27, "r²SCAN_gap_with_the_coupling_eV": 2.27, "valence_top_at": "near k = (0.46, 0.62, 0.29)", "conduction_bottom_at": "zone-boundary point k = (0.5, 0, 0.5)", "valence_spin_splitting_meV": 0, "valence_spin_splitting_coefficient_α_eV_Å": 0, "conduction_spin_splitting_meV": 0, "conduction_spin_splitting_coefficient_α_eV_Å": 0}, "ground_state": {"method": "r²SCAN+rVV10", "program": "dft", "energy_above_hull_meV_per_atom": 286, "magnetic_order": "none"}, "notes_on_the_results": {"notes": ["Without the coupling, neither edge is a threefold level that lies clear of the other bands, so no split-off energy is given.", "The remaining notes are on the crystal's structure and ground state.", "Its volume ends 8% smaller than in the measured structure from which it began. The calculation leaves out thermal and zero-point expansion."]}, "run_times": {"this_property": ["r²SCAN single point, 2 runs (66 atoms): 10 s (18 k-points) and 29 s (60 k-points) on 16 vCPUs (Intel Xeon).", "r²SCAN single point with band energies, 3 runs (66 atoms, 18 k-points): from 21 s (bands at 30 k-points) to 62 s (bands at 98 k-points) on 16 vCPUs (Intel Xeon), summing to 1.9 min.", "r²SCAN+SOC single point with band energies (66 atoms, 18 k-points, with a search for the band edges over many further k-points): 53 s on 16 vCPUs (Intel Xeon).", "Together these used 55 vCPU-minutes."]}}